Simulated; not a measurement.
{"property": "binding of a point defect to a dislocation", "host": "SiC", "host_structure": "zinc-blende", "dislocation": "90° Shockley partial", "burgers_vector": "1/6⟨112⟩, 1.78 Å long", "line": "⟨110⟩", "glide_plane": "{111}", "core": "Si core", "form": "glide set, with the double-period reconstruction", "defect": "Sn in place of Si", "series": ["Substitutes for Si, and its vacancy, at the 90° Shockley partial (Si core; double period) in 3C-SiC, by defect", "Sn in place of Si at the dislocations of 3C-SiC, by dislocation"], "definition": "The defect's energy in the perfect crystal less that at its best place found at the core, each over the same cell without it, so that a positive value means attraction. The defect is defined by the atoms added and removed, and may take any shape. The main value has the Fermi level at the middle of each method's own gap, and on each side the charge that HSE06 makes stable there, among those found. The cores' own bands keep their filling.", "cell": "A periodic cell of 576 atoms, 12.3 Å long along the line, has two straight dislocations of opposite sign, joined by a ribbon of intrinsic stacking fault. Each lies 15 Å from the nearest other, and the cell was strained to cancel its mean stress, except along the line. The two cores are chemically unlike. One dislocation takes the defect.", "method": "Plane-wave PAW DFT in our DFT code, at 0 K, with no vibrations or spin–orbit coupling. Every run has a cutoff of 330 eV (the middle of its fade, and below the program's default for many elements) and Gaussian smearing of 0.01 eV. r²SCAN relaxed the structures, at its own lattice. The values in HSE06 and a dielectric-dependent r²SCAN hybrid (15.3% exact exchange, which is 1/ε∞ in r²SCAN) are single points on those. Each supercell's energy follows our DFT code's search for lower electronic states, magnetic ones included. The reference is a perfect supercell of 576 atoms with the same length along the line. Forces are under 0.02 eV/Å, at the k-point (¼, ¼, ¼). Charged cells have Kumagai and Oba's correction, with r²SCAN's static permittivity (a mean of 9.8), and the two cells are aligned by the potential at the atoms farthest from the cores. A charge counts only where our own test finds its carriers bound to the defect, and not spread through the cell or along a core. A carrier that only a hybrid's own relaxation would trap is missed.", "search": "At the core the learned potential PET-MAD made 64 relaxations, from unlike sites and from random leaps. At each charge of the main search another learned potential relaxed 43 starts. DFT relaxed 25 structures: the lowest of those and some sites picked for their strain or bonding, and at other charges its own lowest and some with a bond opened. The perfect crystal was searched likewise, with 3 in DFT.", "known_errors": "This kind of calculation missed its small check against measurements. In Si, r²SCAN binds neutral O 44% and neutral B 90% more strongly than measured, and neutral Au 53% more weakly, though measurements average over sites. A weaker check of sites, mostly against images of nitride alloys, passed with 9 of 10: in eight cases in GaN, AlN and diamond (four from one experiment) r²SCAN puts the solute on the observed side of the core, as its size alone would, and in GaN it picks the dislocation that gathers more Al, but not the one that gathers more Mg. Binding energies in other hosts, and the charge levels, are unchecked. In 15 repeats, a cell with 1.8 times the atoms changed r²SCAN's binding by 0.025 eV (3%) on average, and by up to 0.08 eV (20%) for a charged dopant in GaAs. In 5, a longer line changed it by 0.016 eV (1%) on average. In 29 random cases, two searches from different seeds, one twice as wide and neither with exchanges of atoms, gave main values within 0.05 eV in 25. For a vacancy and an interstitial in SiC they differed by 0.6 and 0.7 eV (19 and 66%). In 6 cases the energy at some charge differed by over 0.1 eV, so the other charges and the levels are less sure. On 67 bindings in 14 semiconductors, r²SCAN in VASP differed by 0.024 eV (2%) on average, and at most by 0.18 eV (43%), for Cu in InP. That leaves out five in which VASP ended in another spin state, and those in which it gave no value. In 58 tests of r²SCAN, PBEsol and RPBE on small cells, these settings gave forces within 0.5% of those at 600 eV with the default cores.", "charge": {"at_the_core": 0, "in_the_perfect_crystal": 0}, "binding_energy_eV": {"r²SCAN": 0.93, "HSE06": 0.92, "dielectric-dependent r²SCAN hybrid": 0.95}, "agreement": "All find attraction. They span 0.03 eV, or 3% of their mean size.", "second_code": {"about": "r²SCAN single points on the same structures and k-points, in VASP at 520 eV with its own PAW files and from the same starting moments, with the charge 0 on both sides.", "binding_eV": {"VASP": 1.0, "our DFT code": 0.93}}, "by_charge": {"+3": {"r²SCAN at the core": "4 C at 2.12–2.14 Å, 1.0 μB, but not stable while the clean core is neutral, so the core itself may hold these carriers", "r²SCAN in the perfect crystal": "not calculated"}, "+2": {"r²SCAN at the core": "4 C at 2.12–2.14 Å, 0.0 μB, but not stable while the clean core is neutral, so the core itself may hold these carriers", "r²SCAN in the perfect crystal": "leaves holes in a band"}, "+1": {"r²SCAN at the core": "4 C at 2.12–2.15 Å, 1.0 μB, but not stable while the clean core is neutral, so the core itself may hold these carriers", "r²SCAN in the perfect crystal": "not calculated"}, "0": {"r²SCAN at the core": "4 C at 2.12–2.15 Å, 0.0 μB", "r²SCAN in the perfect crystal": "4 C at 2.09 Å, 0.0 μB", "binding_eV": {"r²SCAN": 0.93, "HSE06": 0.92}}, "−2": {"r²SCAN at the core": "leaves electrons in a band", "r²SCAN in the perfect crystal": "leaves electrons in a band"}}, "charge_levels": {"about": "Transitions between the charges that count, in eV above the perfect crystal's valence edge, so with no shallow, hydrogen-like ones. HSE06 has only the charges that r²SCAN makes stable in or near its gap, at the core or in the crystal. The core's are given only within the window in which the clean core stays neutral, as judged by the clean array's bands and by opening a bond to trap two carriers.", "r²SCAN": {"crystal's_gap": 1.72, "in_the_perfect_crystal": "none found", "window": [0.52, 1.72], "at_the_core": "none found", "binding_eV_with_the_Fermi_level_at_the_window's_ends": [0.93, 0.93]}, "HSE06": {"crystal's_gap": 2.23, "in_the_perfect_crystal": "none found", "window": [0.64, 2.23], "at_the_core": "none found", "binding_eV_with_the_Fermi_level_at_the_window's_ends": [0.92, 0.92]}}, "by_place": {"about": "r²SCAN's binding at each unlike place that it relaxed, with the charge 0 there and in the perfect crystal.", "columns": ["x from the core's middle (Å)", "y", "the clean site's volume (% over the crystal's)", "nearest atoms", "binding (eV)"], "rows": [[-0.4, -1.9, 9.2, "4 C at 2.12–2.15 Å", 0.93], [-0.2, -1.8, 7.7, "4 C at 2.10–2.18 Å", 0.72], [2.5, -1.9, 4.7, "4 C at 2.10–2.17 Å", 0.66], [2.1, 0.7, 13.9, "3 C + 1 Si at 2.09–2.46 Å", 0.11], [-0.6, 0.7, 10.9, "3 C + 1 Si at 2.07–2.47 Å", 0.11], [6.8, -7.0, 0.2, "4 C at 2.09 Å", 0.03, "between the dislocations"], [-1.2, 3.2, -5.2, "4 C at 2.06–2.07 Å", -0.7]]}, "structures_in_r²SCAN": {"about": "Of the main states. Atoms are given in Å from the guest, with z along the line, and at the core y normal to {111}. The crystal's nearest neighbours are 1.89 Å apart. A Löwdin charge depends on its basis, and suits only a comparison of the two places.", "clean_core": {"period_ang": 6.16, "in_6.16_ang_of_line": {"rings_of_3_4_5_or_7_atoms": {"5": 4, "7": 8}, "atoms_without_their_four_usual_neighbours": {"Si bonded to 3 C and 1 Si": 4}}, "shortest_and_longest_bonds_ang": {"Si–C": [1.84, 2.04], "Si–Si": [2.34, 2.34]}, "least_and_greatest_bond_angle_deg": [94, 134]}, "at_the_core": {"ang_from_the_core's_middle": 1.9, "side": "away from the extra half-plane (stretched)", "clean_site's_Voronoi_volume_percent_over_the_crystal's": 9.2, "clean_site's_neighbours": {"C": 4}, "electron's_potential_energy_at_the_clean_site_over_the_far_atoms'_eV": -0.41, "nearest_atoms": "4 C at 2.12–2.15 Å", "ang_off_its_site": 0.04, "host_atoms_that_moved_over_0.3_bonds": 0, "Lowdin_charge_e": 1.08, "moment_added_to_the_cell_muB": 0.0, "atoms": ["Sn 0.00 0.00 0.00", "C 1.18 -0.66 -1.63", "C -0.59 2.04 -0.15", "C -2.01 -0.70 0.06", "C 1.20 -0.67 1.66", "Si 0.45 2.70 1.23", "Si 0.28 0.03 3.11", "Si -1.78 -2.57 0.06", "Si 0.28 0.04 -3.12", "Si 1.04 -2.55 -1.51", "Si 1.05 -2.56 1.59", "Si -2.83 0.00 -1.49", "Si -2.80 0.00 1.63", "Si -0.27 2.70 -1.88", "Si 3.00 -0.03 -1.49"]}, "in_the_perfect_crystal": {"nearest_atoms": "4 C at 2.09 Å", "ang_off_its_site": 0.0, "host_atoms_that_moved_over_0.3_bonds": 0, "Lowdin_charge_e": 1.09, "moment_added_to_the_cell_muB": 0.0, "relaxation_volume_from_the_cell's_pressure_ang3": 9.6, "atoms": ["Sn 0.00 0.00 0.00", "C 0.99 -0.70 -1.70", "C 0.99 -0.70 1.70", "C 0.00 2.09 0.00", "C -1.97 -0.70 0.00", "Si 0.01 -0.01 3.12", "Si 0.01 -0.01 -3.12", "Si -2.72 -0.01 -1.56", "Si -2.72 -0.01 1.56", "Si -0.90 2.56 -1.56", "Si -0.90 2.56 1.56", "Si 1.80 2.56 0.00", "Si -1.82 -2.55 0.00", "Si 2.71 -0.01 -1.57", "Si 2.71 -0.01 1.57", "Si 0.91 -2.55 1.57", "Si 0.91 -2.55 -1.57"]}}, "run_times": ["r²SCAN relaxation of the host alone in the dipole's cell, with a search for lower electronic states, in our DFT code (576 atoms): 19 s on one H100.", "a search of a defect's sites and shapes, with the learned potential PET-MAD, 2 runs (576 atoms): 226 to 243 s each on 16 vCPUs (AMD EPYC).", "r²SCAN relaxation of the defect in the dipole's cell, with a search for lower electronic states, in our DFT code, 25 runs (576 atoms): 18 to 54 s each on one H100.", "relaxations with a learned potential, and not DFT, 8 runs (576 atoms): 4 to 13 s each on one shared H100.", "HSE06 single point of the defect in the dipole's cell, with a search for lower electronic states, in our DFT code, 4 runs (576 atoms): 29 to 99 s each on one H100.", "HSE06 single point of the host alone in the dipole's cell, with a search for lower electronic states, in our DFT code (576 atoms): 29 s on one H100.", "r²SCAN relaxation of carriers that the clean core traps, in the dipole's cell, with a search for lower electronic states, in our DFT code, 2 runs (576 atoms): 20 to 21 s each on one H100.", "HSE06 single point of carriers that the clean core traps, in the dipole's cell, with a search for lower electronic states, in our DFT code (576 atoms): 29 s on one H100.", "dielectric-dependent r²SCAN hybrid single point of the defect in the dipole's cell, with a search for lower electronic states, in our DFT code (576 atoms): 39 s on one H100.", "dielectric-dependent r²SCAN hybrid single point of the host alone in the dipole's cell, with a search for lower electronic states, in our DFT code (576 atoms): 43 s on one H100.", "r²SCAN relaxation of the host alone in the perfect supercell, with a search for lower electronic states, in our DFT code (576 atoms): 245 s on 16 vCPUs (AMD EPYC).", "r²SCAN relaxation of the defect in the perfect supercell, with a search for lower electronic states, in our DFT code, 3 runs (576 atoms): 21 to 26 s each on one H100.", "HSE06 single point of the defect in the perfect supercell, with a search for lower electronic states, in our DFT code (576 atoms): 30 s on one H100.", "HSE06 single point of the host alone in the perfect supercell, with a search for lower electronic states, in our DFT code (576 atoms): 29 s on one H200.", "dielectric-dependent r²SCAN hybrid single point of the defect in the perfect supercell, with a search for lower electronic states, in our DFT code (576 atoms): 39 s on one H100.", "dielectric-dependent r²SCAN hybrid single point of the host alone in the perfect supercell, with a search for lower electronic states, in our DFT code (576 atoms): 36 s on one H200."]}